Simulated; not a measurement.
{"formula": "Ca4CeN4", "space_group": "C2/m", "property": "electric field gradients and quadrupole couplings", "method": {"name": "r²SCAN", "program": "dft", "known_error": "In our tests on 74 crystals, 83 quadrupole couplings of various elements lay typically 10% from the measured ones, and within 25% four times in five, though small ones can be far off."}, "notes": ["The gradients are for atoms at rest. Vzz is the tensor's principal value of largest size. A coupling is the size of eQVzz/h, for the isotope's tabulated quadrupole moment Q (Stone, IAEA, INDC(NDS)-0833, 2021). A site's number counts its element's sites in the structure's order.", "Spin–orbit coupling is left out, which can move the gradients at and beside Ce. In our tests it moved some heavy elements' by next to nothing, and Bi's in Bi₂Se₃ by over half."], "structure": {"cell": {"a": 11.791, "b": 3.59, "c": 8.854, "beta": 121.24}, "sites": [["Ca", "4i", 0.2046, 0, 0.8184], ["Ca", "4i", 0.3752, 0, 0.6203], ["Ce", "2a", 0, 0, 0], ["N", "4i", 0.2117, 0, 0.2953], ["N", "4i", 0.417, 0, 0.1]], "relaxed_in": "r²SCAN", "starting_structure": "a calculated one from the Alexandria database"}, "values": {"sites": {"Ca1": {"Vzz_1e21_V_per_m2": 4.48, "asymmetry": 0.01, "isotope": "43Ca", "quadrupole_coupling_size_MHz": 4.42, "highest_NQR_line_MHz": 0.947}, "Ca2": {"Vzz_1e21_V_per_m2": -5.16, "asymmetry": 0.67, "isotope": "43Ca", "quadrupole_coupling_size_MHz": 5.09, "highest_NQR_line_MHz": 1.04}, "Ce": {"Vzz_1e21_V_per_m2": null}, "N1": {"Vzz_1e21_V_per_m2": 2.02, "asymmetry": 0.21, "Vzz_axis": "at 64° to its shortest bond (to Ca)", "isotope": "14N", "quadrupole_coupling_size_MHz": 0.997, "highest_NQR_line_MHz": 0.801}, "N2": {"Vzz_1e21_V_per_m2": 0.89, "asymmetry": 0.12, "Vzz_axis": "along c", "isotope": "14N", "quadrupole_coupling_size_MHz": 0.441, "highest_NQR_line_MHz": 0.344}}}, "ground_state": {"method": "r²SCAN", "program": "dft", "energy_above_hull_meV_per_atom": 40, "magnetic_order": "none"}, "notes_on_the_results": {"notes": ["In 10²¹ V/m², Vzz comes out as −11.1 (asymmetry 0.37) at Ce. That isn't given as a value, since the f shell may be partly filled, and this calculation can't be relied on for which of its orbitals are filled.", "By Löwdin's projections, N1's p orbital along the axis of Vzz holds 1.38 electrons, and the two across it 1.45 each on average; N2's p orbital along the axis of Vzz holds 1.39 electrons, and the two across it 1.41 each on average. These counts move charge from anions to cations, so they compare only between sites with like neighbours, and to about 0.03 electron. In our tests an imbalance of under 0.2 electron followed the gradient poorly.", "The remaining notes are on the crystal's structure and ground state.", "At its size, the gap in r²SCAN is typically 20 to 40% too narrow, by our tests, and can be under half the real one."]}, "run_times": {"this_property": ["r²SCAN single point with electric field gradients (9 atoms, 240 k-points): 45 s on 4 vCPUs (Intel Xeon).", "r²SCAN single point (9 atoms, 240 k-points): 51 s on 4 vCPUs (Intel Xeon).", "Together these used 6.4 vCPU-minutes."]}}